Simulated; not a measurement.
{"material": "amorphous Sb₂₈As₁₄Ge₅Se₅₃", "family": "selector and phase-change alloys", "design": {"base": "Se", "second": "Sb", "second_percent": 28, "third": "As", "third_percent": 14, "fourth": "Ge", "fourth_percent": 5}, "nominal_atomic_percent": {"As": 14.0, "Ge": 5.0, "Sb": 28.0, "Se": 53.0}, "method": "A learned potential (a NEP) cooled 6 melts of about 100 atoms (starting temperature 1200 K) at 0.7 K/ps, under 0.3 GPa, and another, PET-MAD, annealed them. r²SCAN+rVV10 then relaxed each glass's atoms and volume at 0 K. The melts were cooled under a load, which was chosen to bring six trial glasses near their measured densities. So fast a quench leaves more disorder than a real glass has, and the composition may really crystallise or unmix. VASP then calculated the cells in r²SCAN+rVV10 at one k-point, without spin. A cell counts as relaxed if no force is over 0.15 eV/Å. A learned potential proposes how the ions follow a strain or a field, and directions in which it slides are pinned. That can leave one cell's modulus a fifth too high. The moduli are Voigt's averages, an upper bound. Neighbours are counted within 0.4 Å of the sum of their covalent radii but not across four-membered rings, and their means are over the atoms. The mean bond length averages each kind of bond's median. The formation energy is from the elements' crystals and molecules, whose runs had their own cutoff and k-meshes, with no correction. The electrons' responses are plain r²SCAN's. The spectrum is of independent electrons on a finer mesh, with the empty bands raised by HSE06's shift. Tauc's line is fitted where α is 100,000 to 400,000 per cm. The index is at 1550 nm, from that spectrum alone. The index leaves out the defects' absorption, below the Tauc gap or under 0.25 eV in r²SCAN. A nearly gapless cell's index can be a fifth from the others'.", "check_against_measurements": {"summary": "Against measurements on chalcogenide films and glasses, this method's mean error, and its root-mean-square error in a change, were: density 3% low and 4% (32 cases, and 1 with no value); Young's modulus 14% low and 20% (32 cases); index 7% high and 11% (18 cases); dielectric constant κ 4% high and 24% (8 cases, and 2 with no value); Tauc gap 22% low and 29% (27 cases). Over amorphous materials of all sorts, they were 1% high and 2% for 50 bond lengths, and 1% high and 13% for 53 coordination numbers. Between like materials the Tauc gap did no better than predicting no change. There were too few cases to judge dielectric constant κ. No formation energy or thermal conductivity was compared.", "properties": {"density": {"bar": "met", "least_change_taken_as_resolved": "10%"}, "Young's modulus": {"bar": "missed, with an error in a change of 20%, against a bar of 13% and 44% for predicting no change", "least_change_taken_as_resolved": "22%"}, "refractive index": {"bar": "missed, with an error in a change of 11%, against a bar of 3.5% and 22% for predicting no change", "least_change_taken_as_resolved": "13%"}, "mean bond length": {"bar": "missed, with an error in a change of 2.7% among films, against a bar of 2% and 22% for predicting no change", "least_change_taken_as_resolved": "4%"}, "mean coordination number": {"bar": "missed, with an error in a change of 13% (15% among films), against a bar of 10% and 69% for predicting no change", "least_change_taken_as_resolved": "17%"}}, "failed": {"Tauc gap, between like materials": "an error in a change of 29%, against a bar of 9% and 24% for predicting no change"}}, "remarks": ["Tauc's line is fitted to the cells' mean r²SCAN spectrum of independent electrons, raised by that much, where α is 100,000 to 400,000 cm⁻¹."], "density_g_per_cm3": {"mean": 5.02, "standard_error": 0.023, "cells": 6}, "youngs_modulus_gpa": {"mean": 18.544, "standard_error": 0.791, "cells": 6}, "refractive_index": {"mean": 3.281, "standard_error": 0.042, "cells": 4}, "static_dielectric_constant": {"mean": 19.834, "standard_error": 0.949, "cells": 4}, "tauc_gap_ev": {"mean": 1.265, "standard_error": 0.049, "cells": 4}, "mean_coordination": {"mean": 2.56, "standard_error": 0.009, "cells": 6}, "mean_bond_length_angstrom": {"mean": 2.571, "standard_error": 0.003, "cells": 6}, "formation_energy_ev_per_atom": {"mean": -0.129, "standard_error": 0.004, "cells": 6}, "reuss_lower_bound_on_youngs_modulus_gpa": 16.522, "neighbours": {"As": {"As": {"number": 0.976, "median_distance_angstrom": 2.496}, "Ge": {"number": 0.107, "median_distance_angstrom": 2.455}, "Sb": {"number": 0.679, "median_distance_angstrom": 2.716}, "Se": {"number": 1.238, "median_distance_angstrom": 2.424}}, "Ge": {"As": {"number": 0.3, "median_distance_angstrom": 2.455}, "Se": {"number": 3.667, "median_distance_angstrom": 2.379}}, "Sb": {"As": {"number": 0.339, "median_distance_angstrom": 2.716}, "Sb": {"number": 0.143, "median_distance_angstrom": 2.937}, "Se": {"number": 2.583, "median_distance_angstrom": 2.635}}, "Se": {"As": {"number": 0.327, "median_distance_angstrom": 2.424}, "Ge": {"number": 0.346, "median_distance_angstrom": 2.379}, "Sb": {"number": 1.365, "median_distance_angstrom": 2.635}}}, "spectrum": {"note": "Near and below the gap it includes the defect states that so fast a quench leaves.", "photon_energy_ev": [0.3, 0.8, 1.3, 1.8, 2.3, 2.8, 3.3, 3.8, 4.3], "epsilon_2": [0.0, 0.662, 0.741, 3.436, 7.201, 10.765, 12.684, 13.277, 12.58]}, "notes_on_the_results": {"remarks": ["HSE06's highest filled and lowest empty levels at Γ, which may be a defect's, lie 1.55, 1.21, 0.76, 1.55 eV apart in the cells. It puts the six levels on each side of the gap 0.39 eV further apart, on average, than r²SCAN does.", "The cells' own indices are 3.205, 3.398, 3.265, 3.253, and those cells' mean density is 5.052 g/cm³."]}, "run_times": ["melt and quench on a learned NEP in LAMMPS, and an anneal on PET-MAD-S 1.6, 6 runs (100 atoms): 874 to 1,175 s each on 4 vCPUs (AMD EPYC).", "r²SCAN+rVV10 relaxation in VASP, 6 runs (100 atoms): 441 to 1,930 s each on 16 vCPUs (AMD EPYC).", "r²SCAN response to a field in VASP, 4 runs (100 atoms): 1,146 to 3,400 s each on 16 vCPUs (AMD EPYC, Intel Xeon).", "r²SCAN+rVV10 force constants in VASP, 4 runs (100 atoms): 592 to 927 s each on 16 vCPUs (AMD EPYC).", "r²SCAN+rVV10 elastic constants in VASP, 6 runs (100 atoms): 591 to 1,546 s each on 16 vCPUs (AMD EPYC).", "HSE06 levels in VASP, 4 runs (100 atoms): 202 to 515 s each on 16 vCPUs (AMD EPYC, Intel Xeon).", "r²SCAN optical spectrum in VASP, 4 runs (100 atoms): 394 to 771 s each on 16 vCPUs (AMD EPYC, Intel Xeon)."]}